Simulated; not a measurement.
{"formula": "Cu3V2O8", "space_group": "P2_1/c", "property": "band gap and magnetic moments under pressure", "method": {"name": "r²SCAN, from cells of slightly less and more volume with the shape and atoms relaxed, at 0 K", "program": "dft", "known_error": "In our tests of r²SCAN on nine mostly stiff crystals without moments, the gap's dE/d ln V was on average 1.0 eV from the measured one and its dE/dP 7 meV per GPa, though a soft crystal's error per GPa can be many times that, and those tests say nothing of a magnet's slopes."}, "notes": ["The remaining notes are on the crystal's structure and ground state.", "r²SCAN can choose the wrong magnetic order, or give one to a crystal that really has none."], "caution": "Some of these results are doubtful; see the notes after them.", "structure": {"cell": {"a": 6.225, "b": 7.925, "c": 6.446, "beta": 110.2}, "sites": [["Cu", "2a", 0, 0, 0], ["Cu", "4e", 0.263, 0.2434, 0.3946], ["V", "4e", 0.2543, 0.6168, 0.1466], ["O", "4e", 0.0242, 0.7374, 0.5475], ["O", "4e", 0.2313, 0.0104, 0.8595], ["O", "4e", 0.2481, 0.0046, 0.4323], ["O", "4e", 0.4939, 0.224, 0.2636]], "relaxed_in": "r²SCAN", "starting_structure": "a measured one from the Crystallography Open Database"}, "values": {"gap_slope_with_pressure_meV_per_GPa": -3.9, "gap_slope_with_log_volume_eV": 0.22, "least_direct_gap_slope_with_log_volume_eV": 0.48, "log_moment_slope_with_log_volume": 0.1, "hydrostatic_bulk_modulus_GPa": 57.8}, "measured": ["Measured on Cu3V2O8 (phase not stated): bulk modulus 52 GPa.", "Measured on V2Cu3O8 (P-1): bulk modulus 52 GPa (high-pressure synchrotron X-ray diffraction)."], "ground_state": {"method": "r²SCAN", "program": "dft", "energy_above_hull_meV_per_atom": 1, "band_gap_eV": 1.16, "magnetic_order": "antiferromagnetic"}, "notes_on_the_results": {"notes": ["With 2% less and more volume (steps of 0.02 in ln V), and the shape and atoms relaxed, in the same magnetic order, the pressure changes by +1.27 and −1.05 GPa, which is a bulk modulus of 57.8 GPa. Each 1% of volume changes a by 0.02%, b by 0.05% and c by 0.76%, and the angles too.", "The r²SCAN gap changes by −7 meV when squeezed and by +2 meV when stretched, so dE/d ln V is 0.22 eV and dE/dP is −3.9 meV per GPa. The two sides differ, so that slope is rough.", "The least direct gap changes by −11 meV when squeezed and by +9 meV when stretched, so its dE/d ln V is 0.48 eV and its dE/dP is −8.4 meV per GPa.", "The integral of the spin density's size, which is 0.23 μB per atom, changes by −0.18% when squeezed and by +0.21% when stretched, so d ln m/d ln V is 0.10.", "A slope of under 1 eV in the volume is within the method's error, so even its sign is unsure.", "The remaining notes are on the crystal's structure and ground state.", "Without a U, the gap in r²SCAN of a compound with moments on an open d shell can be several times too narrow."]}, "run_times": {"this_property": ["r²SCAN relaxation in a fixed cell, 7 runs (26 atoms, 144 k-points, spin-polarised): from 2.1 min (3 steps) to 7.3 min (6 steps) on 16 vCPUs, summing to 29 min.", "r²SCAN single point with band energies, 3 runs (26 atoms, 144 k-points, spin-polarised): from 71 s (bands at 72 k-points) to 75 s (bands at 70 k-points) on 16 vCPUs (AMD EPYC), summing to 3.7 min.", "Together these used 8.7 vCPU-hours."]}}